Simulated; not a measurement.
{"formula": "AgZnInTe3", "space_group": "Cm", "property": "surface energy and band edges", "of": {"face": "(2 0 -1)", "terminations": ["half a plane of Zn, with Te at 1.32 Å beneath it as cut", "half a plane of Zn, with Te at 0.42 Å beneath it as cut"]}, "method": {"name": "r²SCAN+rVV10 on a slab", "program": "dft"}, "notes": ["The cut leaves half of one plane on each side, and a face that ends in a whole plane can have very different values.", "The cut breaks 6.1 Zn–Te (2.60 to 2.67 Å) and 3.0 Ag–Te (2.79 Å) bonds per nm², for the two new faces together.", "The slab's two sides differ, so its energy and stress are their means, and any pair of numbers is in the order of the terminations.", "The slab is bare and stoichiometric. A learned potential (PET-OMat) chose its cut.", "The values leave out spin–orbit coupling.", "The remaining notes are on the crystal's structure and ground state.", "r²SCAN+rVV10 puts Cu's and Ag's filled d levels too high, so such a compound's gap is typically 0.6 to 1.1 eV too narrow, and can close.", "With spin–orbit coupling a gap in r²SCAN+rVV10 is usually too narrow, so it needn't be nearer the real one than the gap without."], "caution": "Some of these results are doubtful; see the notes after them.", "values": {"mean_surface_energy_J_per_m2": null, "ionisation_energy_eV": null, "electron_affinity_eV": null}, "structure": {"cell": {"a": 14.823, "b": 4.45, "c": 6.367, "beta": 115.52}, "sites": [["Ag", "2a", 0, 0, 0], ["Zn", "2a", 0.3389, 0, 0.3382], ["In", "2a", 0.6688, 0, 0.6552], ["Te", "2a", 0.1746, 0, 0.9364], ["Te", "2a", 0.4945, 0, 0.2489], ["Te", "2a", 0.8377, 0, 0.5656]], "relaxed_in": "r²SCAN+rVV10", "starting_structure": "a calculated one, made by putting other elements into a structure from the Materials Project or the Crystallography Open Database and relaxing it with the learned potential PET-OMat", "slab": {"atoms": 48, "thickness_A": 23.0, "surface_cell": {"a": 7.73, "b": 8.9, "gamma": 106.7}}}, "ground_state": {"method": "r²SCAN+rVV10", "program": "dft", "energy_above_hull_meV_per_atom": 14, "magnetic_order": "none"}, "notes_on_the_results": {"notes": ["Those differ slightly, which adds to the error of any difference between the runs, and can by itself fail a check.", "As cut, the slab has an electric field inside, from a polar cut or from charge that passes between its sides, and it wasn't relaxed. Another termination of this face needn't have one. Such a field tilts a slab's levels, and makes its energy depend on its thickness. So its figures are unreliable, and none is given as a value."], "on_the_method": {"known_error": "None applies, since it gives no value."}}, "run_times": {"this_property": ["The learned potential PET-OMat, first guess at the structure, which DFT may not use (6 atoms): 8 s on 4 vCPUs (Intel Xeon).", "The learned potential PET-OMat, screening and relaxations of candidate slabs, 5 runs (at most 128 atoms): from 35 s (1 face) to 3.0 min (15 faces) on 16 vCPUs, summing to 5.8 min.", "r²SCAN+rVV10 relaxation in a fixed cell (30 atoms, 8 k-points, cell with vacuum, 6 steps): 2.4 min on 4 vCPUs (Intel Xeon 6975P-C).", "r²SCAN+rVV10 relaxation in a fixed cell (48 atoms, 8 k-points, cell with vacuum, 6 steps): 66 s on 16 vCPUs (AMD EPYC).", "r²SCAN+rVV10 single point, 4 runs: from 13 s (6 atoms, 240 k-points) to 70 s (48 atoms, 15 k-points, cell with vacuum) on 16 vCPUs, summing to 2.6 min.", "r²SCAN+rVV10 single point, 9 runs: from 28 s (6 atoms, 168 k-points) to 5.5 min (6 atoms, 1,092 k-points) on 4 vCPUs, summing to 16 min.", "r²SCAN+rVV10 single point, 5 runs: from 4 s (18 atoms, 117 k-points, cell with vacuum) to 11 s (48 atoms, 49 k-points, cell with vacuum) on one H100 GPU, summing to 32 s.", "r²SCAN+rVV10 single point with band energies, 2 runs (48 atoms, bands at 17 k-points, cell with vacuum): 1.9 min (12 k-points) and 2.2 min (15 k-points) on 16 vCPUs (AMD EPYC).", "HSE06 single point with band energies (6 atoms, 72 k-points, bands at 1 k-point): 19 s on 16 vCPUs (AMD EPYC).", "HSE06 single point, 2 runs: 37 s (6 atoms, 72 k-points) and 16 min (30 atoms, 6 k-points, cell with vacuum) on 16 vCPUs (AMD EPYC).", "r²SCAN+rVV10 single point with band energies, 2 runs (6 atoms, bands at 1 k-point): 8 s (72 k-points) and 13 s (135 k-points) on 4 vCPUs.", "r²SCAN+rVV10 single point, 12 runs: from 13 s (12 atoms, 96 k-points) to 4.0 min (48 atoms, 49 k-points, cell with vacuum) on 16 vCPUs (AMD EPYC), summing to 16 min.", "r²SCAN+rVV10 single point (6 atoms, 168 k-points): 27 s on 4 vCPUs (AMD EPYC).", "r²SCAN+rVV10 relaxation in a fixed cell, 2 runs (9 k-points, cell with vacuum, 6 steps): 52 s (30 atoms) and 2.0 min (48 atoms) on 16 vCPUs (AMD EPYC).", "HSE06 single point (30 atoms, 6 k-points, cell with vacuum): 2.5 min on 16 vCPUs (AMD EPYC).", "Together these used 15 vCPU-hours and 32 s of an H100.", "These runs were for 8 cuts of its faces together."]}}